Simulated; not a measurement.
{"formula": "La2Cu2Ga3", "space_group": "C2/m", "property": "orbital make-up of the electronic states", "method": {"name": "r²SCAN, with Löwdin's projections of the states", "program": "our DFT code", "known_error": "In our tests on 61 crystals, our DFT code and VASP agreed within 0.05 eV on a centre and 1 point on a share nine times in ten, but another choice of orbitals often changes a share by 10 to 60% of itself, and typically moves a centre by 0.1 eV, or by 0.3 for an early metal's d and 0.7 for a metal's p."}, "notes": ["Our DFT code projects the states on free atoms' orbitals, made orthogonal by Löwdin's method, and our own script averages over energy, so counts and shares are approximate.", "A shell's centre is the mean energy of the middle 80% of its filled states, over all its element's atoms, and its marks are the means around their 10% and 90% points. Its count includes its share of the bonds, so a formally empty shell has one too.", "Energies are from the Fermi level, and states are counted down to −12 eV, or −17 for La 5d, Ga 4s and Ga 4p. A shell may have gaps between its marks, so its centre is a mean and needn't be a level. Weight in a distant band can pull a mark far out, and the centre too.", "Densities of states are of both spins, and are converged to about 5%, except beside narrow peaks and in dips. Those at the Fermi level are averaged over about 0.1 eV, so beside a steep edge they take in its tail.", "The rest of the states lies in shells that aren't named, such as most elements' outer s, or in no orbital, as between the atoms. Most metals' empty p shells aren't projected on, so their neighbours' counts and shares take in part of that weight.", "The d shell of La is wide enough to take in part of the neighbours' states, so its weight in the filled states and at the Fermi level can be too high.", "The f shell of La is empty in the free atom, so its count is mixed in from other states, and its weight in the filled states and at the Fermi level depends much on the projection."], "values": {"filled_shells": {"La 5d": {"electrons_per_atom": 2.3, "centre_eV": -2.05, "lower_mark_eV": -6.3, "upper_mark_eV": -0.3}, "La 4f": {"electrons_per_atom": 0.2, "centre_eV": -1.53, "lower_mark_eV": -4.1, "upper_mark_eV": -0.2}, "Cu 3d": {"electrons_per_atom": 9.7, "centre_eV": -3.11, "lower_mark_eV": -3.6, "upper_mark_eV": -2.4}, "Ga 4s": {"electrons_per_atom": 1.1, "centre_eV": -6.45, "lower_mark_eV": -8.5, "upper_mark_eV": -2.1}, "Ga 4p": {"electrons_per_atom": 2.3, "centre_eV": -2.64, "lower_mark_eV": -6.7, "upper_mark_eV": -0.4}}, "states_at_the_fermi_level_per_eV_per_atom": 0.57, "mean_states_per_eV_per_atom_in_ranges_from_the_fermi_level": {"−1.5 to 0 eV": 0.62, "−0.3 to 0 eV": 0.58, "0 to 0.3 eV": 0.56, "0 to 1.5 eV": 0.47}, "shares_at_the_fermi_level_percent": {"La 5d": 41, "Ga 4p": 36, "Cu 3d": 6, "La 4f": 5, "Ga 4s": 2, "the rest": 10}, "states_at_the_fermi_level_per_eV_per_atom_of_its_element": {"La 5d": 0.82, "La 4f": 0.098, "Cu 3d": 0.12, "Ga 4s": 0.033, "Ga 4p": 0.48}}, "structure": {"cell": {"a": 10.532, "b": 4.436, "c": 6.552, "beta": 111.67}, "sites": [["La", "4i", 0.3449, 0, 0.2197], ["Cu", "4i", 0.3493, 0, 0.7191], ["Ga", "2a", 0, 0, 0], ["Ga", "4i", 0.0975, 0, 0.4204]], "relaxed_in": "r²SCAN", "starting_structure": "a calculated one from the Alexandria database"}, "ground_state": {"method": "r²SCAN", "program": "our DFT code", "energy_above_hull_meV_per_atom": 122, "magnetic_order": "none"}, "notes_on_the_results": {"notes": ["Within 1.5 eV of the Fermi level the density of states, per eV and atom and averaged over about 0.1 eV, is highest (0.85) at −1.05 eV. It stays above half of that from −1.58 to +0.33 eV, which reaches beyond those 1.5 eV. Within 1.5 eV of the Fermi level it is lowest (0.28) at +1.40 eV."]}, "run_times": {"this_property": ["Our DFT code, r²SCAN single point with density of states (7 atoms, 486 k-points, 2,816-point k-mesh for the density of states): 73 s on 16 vCPUs (Intel Xeon)."]}}